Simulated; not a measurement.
{"formula": "Hf", "space_group": "P6_3/mmc", "property": "phonon spectrum", "method": {"name": "harmonic phonons by finite displacements in r²SCAN", "program": "The DFT code for the forces and phonopy 4.13 for the interpolation, with our own scripts for the force constants and sums", "known_error": "In our tests on crystals that r²SCAN makes metals without moments, the entropy at 298 K was typically 2% from the measured one and at worst 13% too low (13 crystals), the highest optical frequency at Γ, without any longitudinal shift, typically 4% and at worst 14% (14), and the zone's boundary wasn't tested."}, "notes": ["The force constants are from frozen waves at 8 distinct wavevectors, on a superlattice that is at least 11 Å across.", "The electrons are smeared by 0.15 eV, which weakens any anomaly that comes from the Fermi surface.", "The sums over the modes are given whether or not the crystal survives to each temperature, and leave out anharmonicity, thermal expansion and the electrons' part.", "The k-points can move a metal's low modes far: in our tests a denser mesh raised one by half in one metal, and made a large imaginary one real in another.", "An instability that the Fermi surface causes between the calculated wavevectors could be missed, as could a weak one to a uniform strain.", "The Debye temperature is that of a Debye spectrum with the same mean frequency, and can lie far from the usual one, which rests on the sound waves.", "The dispersion's lines are in the reciprocal axes of the conventional cell, and run from Γ up to the wave that doubles the primitive cell. A point with * is interpolated, which is least sure for the lowest branches, and can make a real mode imaginary.", "The values leave out spin–orbit coupling.", "The remaining notes are on the crystal's structure and ground state.", "A crystal with this formula and space group has been made, but this one began from another, predicted structure, and needn't have the same arrangement of atoms."], "values": {"has_imaginary_modes": false, "highest_frequency_cm-1": 136, "optical_frequencies_at_gamma_cm-1": [53, 53, 55, 55, 75, 75, 77, 100, 107], "frequencies_at_zone_boundary_cm-1": {"A": [30, 30, 30, 30, 61, 61, 70, 70, 70, 70, 101, 101], "M": [60, 62, 82, 89, 103, 107, 109, 112, 115, 118, 125, 136], "L": [73, 73, 79, 79, 108, 108, 110, 110, 112, 112, 126, 126]}, "dispersion_cm-1": {"(ζ, 0, 0)": {"ζ = 0": [0, 0, 0, 53, 53, 55, 55, 75, 75, 77, 100, 107], "ζ = 1/8*": [29, 39, 54, 60, 69, 71, 72, 84, 86, 91, 108, 109], "ζ = 1/4*": [49, 62, 73, 85, 91, 93, 94, 100, 103, 112, 112, 127], "ζ = 3/8*": [59, 64, 85, 85, 103, 103, 108, 109, 113, 119, 121, 135], "ζ = 1/2": [60, 62, 82, 89, 103, 107, 109, 112, 115, 118, 125, 136]}, "(ζ, ζ, 0)": {"ζ = 0": [0, 0, 0, 53, 53, 55, 55, 75, 75, 77, 100, 107], "ζ = 1/6": [51, 70, 81, 82, 85, 96, 105, 110, 113, 114, 119, 130], "ζ = 1/4*": [49, 69, 91, 97, 97, 99, 120, 120, 124, 127, 128, 135], "ζ = 1/3": [22, 82, 94, 94, 104, 112, 112, 126, 126, 133, 133, 133], "ζ = 1/2": [60, 62, 82, 89, 103, 107, 109, 112, 115, 118, 125, 136]}, "(0, 0, ζ)": {"ζ = 0": [0, 0, 0, 53, 53, 55, 55, 75, 75, 77, 100, 107], "ζ = 1/8*": [8, 8, 16, 49, 49, 59, 59, 75, 75, 80, 95, 109], "ζ = 1/4*": [16, 16, 31, 43, 43, 63, 63, 74, 74, 86, 86, 109], "ζ = 3/8*": [23, 23, 37, 37, 46, 67, 67, 72, 72, 74, 94, 107], "ζ = 1/2": [30, 30, 30, 30, 61, 61, 70, 70, 70, 70, 101, 101]}}, "density_of_states": {"bin_width_cm-1": 10, "percent_of_modes": [0, 0, 0, 1, 2, 5, 11, 7, 10, 10, 17, 20, 13, 4]}, "mean_frequency_cm-1": 96, "debye_temperature_of_the_mean_frequency_K": 185, "widest_gap_cm-1": 0, "zero_point_energy_meV_per_atom": 17.9, "vibrational_free_energy_meV_per_atom": {"50 K": 17, "100 K": 10, "200 K": -20, "298 K": -61, "600 K": -233, "1000 K": -521}, "vibrational_entropy_J_per_K_mol_atoms": {"50 K": 7.4, "100 K": 19.8, "200 K": 35.6, "298 K": 45.3, "600 K": 62.5, "1000 K": 75.3}, "isochoric_heat_capacity_J_per_K_mol_atoms": {"50 K": 13.7, "100 K": 21.2, "200 K": 23.9, "298 K": 24.5, "600 K": 24.8, "1000 K": 24.9}, "isochoric_specific_heat_at_298_K_J_per_g_K": 0.137, "mean_on_site_force_constant_N_per_m": {"Hf": 104}, "rms_displacement_along_one_axis_at_298_K_Å": {"Hf": 0.078}, "rms_displacement_along_one_axis_at_0_K_Å": {"Hf": 0.033}, "rms_displacement_by_axis_at_298_K_Å": {"Hf": {"c": 0.079, "perpendicular to c": 0.077}}}, "measured": ["Measured on Hf (phase not stated): Debye temperature 240 K (8.26 K, calorimetric).", "Measured on Hf (phase not stated): Debye temperature 252 K (low temperature limit).", "Measured on Hf (hcp, P63/mmc): heat capacity 25.73 J/(K·mol of atoms) (293 K).", "Measured on Hf (hcp, P63/mmc): heat capacity 25.7 J/(mol K) (298 K, commercially pure, 0.2-3% Zr).", "Measured on Hf (alpha, P63/mmc): heat capacity 6.15 cal/(mol K) (298 K).", "Measured on Hf (hcp, P63/mmc): standard entropy 43.56 J/(mol K) (298.15 K)."], "structure": {"cell": {"a": 3.193, "c": 10.196}, "sites": [["Hf", "2a", 0, 0, 0], ["Hf", "2c", "1/3", "2/3", 0.25]], "relaxed_in": "r²SCAN", "starting_structure": "a calculated one from the Alexandria database"}, "ground_state": {"method": "r²SCAN", "program": "dft", "energy_above_hull_meV_per_atom": 55, "magnetic_order": "none"}, "notes_on_the_results": {"notes": ["The zone's boundary is listed only where a wave doubles the cell. The softest mode there moves the atoms mostly perpendicular to c.", "The spectrum has no gap wider than 6 cm⁻¹.", "The remaining notes are on the crystal's structure and ground state.", "Another structure of this formula, a measured one (COD 1539076) in space group P6_3/mmc too but with its atoms arranged differently, lies 55 meV per atom below the crystal."]}, "run_times": {"this_property": ["r²SCAN single point (4 atoms, 1,944 k-points): 19 s on 4 vCPUs (Intel Xeon).", "r²SCAN single point, 17 runs: from 33 s (4 atoms, 1,944 k-points) to 11 min (24 atoms, 324 k-points) on 16 vCPUs, summing to 39 min.", "phonopy, phonon spectrum and thermal properties from given force constants (4 atoms): 2 s on 4 vCPUs (AMD EPYC).", "phonopy, phonon density of states from given force constants (4 atoms): 2 s on 4 vCPUs (AMD EPYC).", "phonopy, phonon dispersion from given force constants (4 atoms): 2 s on 4 vCPUs (AMD EPYC).", "Together these used 10 vCPU-hours."]}}